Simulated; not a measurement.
{"formula": "BaMoO4", "space_group": "I4_1/a", "property": "a calculation that gave no result", "of": {"calculation": "a search for hops in a learned potential", "settings": {"ion": "O", "by": "vacancy"}}, "method": {"name": "a search for hops in a learned potential, for the crystal as relaxed in r²SCAN", "program": "UPET 0.3.1, and the DFT code"}, "notes": ["The remaining notes are on the crystal's structure and ground state.", "In a wide-gap oxide of Ti, V, Nb, Ta, Mo or W, the gap in r²SCAN is typically 0 to 15% below the measured edge of absorption, by our tests."], "caution": "The crystal's structure or ground state is in some doubt; see the notes after the results.", "structure": {"origin_choice": 2, "cell": {"a": 5.616, "c": 12.758}, "sites": [["Ba", "4a", 0, 0.25, 0.125], ["Mo", "4b", 0, 0.25, 0.625], ["O", "16f", 0.1208, 0.0177, 0.7025]], "relaxed_in": "r²SCAN", "starting_structure": "a measured one from the Crystallography Open Database"}, "ground_state": {"method": "r²SCAN", "program": "dft", "energy_above_hull_meV_per_atom": 0, "magnetic_order": "none"}, "notes_on_the_results": {"notes": ["No barrier is given for O by vacancies, since the search in the learned potential failed to reach the saddle of a hop that may decide the barrier, and a second search, in PET-OMat, gave no sound path either. So DFT had no sound path to calculate. The search ran in the learned potential PET-MAD, in a supercell of 96 atoms that repeats every 11.2 Å, with the crystal's lattice held. The vacancy and its saddles were then relaxed again in a cell of 192 atoms (15.0 Å), whose energies are given. The potential has no notion of charge. Energies are counted from the vacancy's lowest form. The lowest hops are one of 4.34 Å, with its saddle at 1.17 eV; one of 3.30 Å along ⟨120⟩, at 1.51 eV. Of 9 candidate hops, 2 were followed to a saddle. As the potential relaxes them, without DFT, the hops that it followed to a saddle cross the crystal along c at 1.17 eV, which is at best an upper limit. That figure doesn't count as a value. Halfway along, and roughly relaxed by the potential in the smaller cell, 2 hops whose saddles weren't reached lie at 0.53 eV and 0.77 eV. The search broke down there, so that is no result. Every barrier, place, length and energy here, but the perfect crystal's, comes from structures that the learned potential relaxed and DFT didn't. Fixed settings of the search for hops, unless a run says otherwise: BFGS relaxes the defect's forms to 0.015 eV/Å or for 150 steps, whichever comes first. A band starts with 5 to 9 images between its ends, and has springs of 1 eV/Å² and the improved tangent. FIRE moves it to 0.3 eV/Å or for 25 steps, and then, with its top image climbing and looser limits for the others, to 0.04 eV/Å or for 80 steps. A band that passes a resting place is split there. A top image that hasn't settled is then moved on its own, by BFGS. A hop is given up if its ends relax to other places, if over 0.12 eV/Å is left on its top image, or if an atom jumps over 2.2 Å between images. In a larger cell BFGS relaxes each form and saddle to 0.01 eV/Å or for 110 steps, with a saddle kept from moving along its band. Any band still running 120 minutes into the search is stopped, and so is any relaxation at 180 minutes. Within one search, any second potential only recalculates the energies, with no atom moved, and its figures aren't given here.", "The remaining notes are on the crystal's structure and ground state.", "Learned potentials relaxed some other structures of this formula and put them higher, and DFT didn't calculate them, so one may still be lower."]}, "run_times": {"this_calculation": ["The learned potential PET-MAD, relaxations and nudged elastic bands for a vacancy's hops (95 atoms, at least 2 paths, minima and saddles relaxed again with 191 atoms): 22 min on 16 vCPUs (AMD EPYC).", "The learned potential PET-OMat, relaxations and nudged elastic bands for a vacancy's hops, unfinished (95 atoms): 2.0 min on 16 vCPUs (Intel Xeon).", "Together these used 6.5 vCPU-hours."]}}